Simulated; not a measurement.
{"formula": "Co4Rh3", "space_group": "I4/mmm", "property": "Bader charges", "method": {"name": "r²SCAN, with Bader's analysis of the density", "program": "our DFT code", "known_error": "In our tests on over 100 crystals, our DFT code's and VASP's mean charges of an element differed by 0.01 e in the median, and by about 0.3 e at most, in perchlorates, where our DFT code's match a calculation with all the electrons."}, "notes": ["Sites are numbered by element in the order of the structure's list, and are given only where an element's atoms differ by 0.05 e or more.", "A Bader charge is not an oxidation state: in a salt it's usually smaller, and in an alloy it also counts how the atoms share the space.", "Our own script averages the atoms' charges, and gives any maximum of the density on a bond between two like atoms of a non-metal or metalloid to those atoms.", "Electrons between the atoms, as in an electride, count as an atom's unless the density has a maximum there.", "The remaining notes are on the crystal's structure and ground state.", "r²SCAN puts the magnetic metals Cr, Fe and Co too low in energy beside many of their compounds, so one that has been made can seem unstable, most of all where that element is among its competing phases.", "r²SCAN can give a metal moments that are too large, or that the real one lacks, and can choose the wrong order."], "caution": "The crystal's structure or ground state is in some doubt; see the notes after the results.", "structure": {"cell": {"a": 2.632, "c": 24.945}, "sites": [["Co", "4e", 0, 0, 0.1378], ["Co", "4e", 0, 0, 0.4273], ["Rh", "2a", 0, 0, 0], ["Rh", "4e", 0, 0, 0.2905]], "relaxed_in": "r²SCAN", "starting_structure": "a calculated one from the Alexandria database"}, "values": {"mean_charges_e": {"Co": 0.18, "Rh": -0.24}, "charges_of_unlike_sites_e": {"Rh1": -0.34, "Rh2": -0.18}, "mean_basin_volumes_Å3": {"Co": 10.8, "Rh": 14.4}}, "ground_state": {"method": "r²SCAN", "program": "our DFT code", "energy_above_hull_meV_per_atom": 66, "magnetic_order": "ferromagnetic"}, "notes_on_the_results": {"notes": ["The remaining notes are on the crystal's structure and ground state.", "The ground state leaves out spin–orbit coupling, which is strong on Rh, and can change or remove the moments, and with them the order and any gap."]}, "run_times": {"this_property": ["Our DFT code, r²SCAN single point with Bader charges (7 atoms, 1,024 k-points, spin-polarised): 3.7 min on 4 vCPUs (Intel Xeon)."]}}